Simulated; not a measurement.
{"formula": "CaCu9Ge4", "space_group": "I4/mcm", "property": "plasma frequency and Fermi velocity", "method": {"name": "r²SCAN", "program": "The DFT code and BoltzTraP2 26.3.1", "known_error": "In our tests on 28 metals, its plasma frequencies missed the measured ones by 13% in the median and were mostly too high, most of all in the magnets Fe and FeSn, at 1.7 and 2.6 times the measured."}, "notes": ["BoltzTraP2 interpolated the bands from 349 irreducible k-points. The sums over the Fermi surface are at 300 K, without spin–orbit coupling. The plasma frequency is Drude's, unscreened. All electrons are taken to have one mean free path λ, which isn't calculated. Correlations that make electrons heavier are left out."], "values": {"plasma_frequency_eV": 3.44, "rms_fermi_velocity_1e5_m_per_s": 5.97, "resistivity_times_mean_free_path_1e-16_ohm_m2": 26.3, "lowest_plasma_frequency_eV": 3.25, "highest_plasma_frequency_eV": 3.53, "resistivity_times_mean_free_path_along_best_axis_1e-16_ohm_m2": 24.6, "resistivity_times_mean_free_path_along_worst_axis_1e-16_ohm_m2": 30.5}, "structure": {"cell": {"a": 8.178, "c": 11.796}, "sites": [["Ca", "4a", 0, 0, 0.25], ["Cu", "4d", 0, 0.5, 0], ["Cu", "16k", 0.0626, 0.2024, 0], ["Cu", "16l", 0.118, 0.618, 0.3211], ["Ge", "16l", 0.1792, 0.6792, 0.1218]], "relaxed_in": "r²SCAN", "starting_structure": "a calculated one from the Alexandria database"}, "ground_state": {"method": "r²SCAN", "program": "dft", "energy_above_hull_meV_per_atom": 0, "magnetic_order": "none"}, "notes_on_the_results": {"notes": ["The plasma frequency is 3.53 eV in the ab plane and 3.25 along c, with a root mean square of 3.44. On their own k-mesh, these sums have 0.18 states per eV and atom at the Fermi level.", "The resistivity times λ is 24.6 × 10⁻¹⁶ Ω m² in the ab plane and 30.5 along c, with a harmonic mean of 26.3."]}, "run_times": {"this_property": ["r²SCAN single point with band energies, 7 runs (28 atoms, 5×5×5 k-mesh): from 25 s (bands at 27 k-points) to 2.5 min (bands at 320 k-points) on 16 vCPUs (Intel Xeon), summing to 12 min.", "BoltzTraP2, band interpolation and Boltzmann transport, 4 runs (28 atoms, 6 bands): from 4 s (349 irreducible k-points) to 7 s (148 irreducible k-points) on 4 vCPUs (AMD EPYC), summing to 22 s.", "Together these used 3.2 vCPU-hours."]}}